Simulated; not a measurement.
{"formula": "InTaSe4", "space_group": "C2/m", "property": "band gap", "method": {"name": "HSE06, without phonons or spin–orbit coupling, but for the values that name the coupling", "program": "dft", "known_error": "In our tests on 27 semiconductors to which it gave under 1 eV, HSE06 missed the measured gap by 0.2 eV on average."}, "notes": ["The change that spin–orbit coupling makes to the gap is from HSE06 made self-consistent with it.", "Coordinates of k are in the reciprocal axes of the conventional cell."], "caution": "Some of these results are doubtful; see the notes after them.", "structure": {"cell": {"a": 13.752, "b": 3.683, "c": 6.731, "beta": 118.26}, "sites": [["In", "2a", 0, 0, 0], ["Ta", "2d", 0, 0.5, 0.5], ["Se", "4i", 0.129, 0, 0.4858], ["Se", "4i", 0.3765, 0, 0.0627]], "relaxed_in": "r²SCAN+rVV10", "starting_structure": "a calculated one from the Alexandria database"}, "values": {"band_gap_eV": 0.19, "gap_type": "indirect", "valence_top_at": "zone-boundary point k = (1, 0, −0.5)", "conduction_bottom_at": "Γ", "least_direct_gap_eV": 0.34, "least_direct_gap_at": "zone-boundary point k = (0, 0, 0.5)", "band_gap_with_spin_orbit_eV": 0.15, "least_direct_gap_with_spin_orbit_eV": 0.23}, "ground_state": {"method": "r²SCAN+rVV10", "program": "dft", "energy_above_hull_meV_per_atom": 74, "band_gap_eV": 0.0, "band_gap_with_spin_orbit_eV": 0.0, "magnetic_order": "none"}, "notes_on_the_results": {"notes": ["In so narrow a gap the coupling may have inverted the bands, which this calculation doesn't check.", "The remaining notes are on the crystal's structure and ground state.", "The ground state's bands, in r²SCAN+rVV10, touch or overlap only slightly, and that functional can close a real gap."]}, "run_times": {"this_property": ["HSE06 single point with band energies, 6 runs (6 atoms): from 14 s (80 k-points, bands at 7 k-points) to 32 s (80 k-points, bands at 5 k-points) on 16 vCPUs, summing to 2.1 min.", "HSE06 single point, 2 runs (6 atoms): 8 s (80 k-points) and 12 s (108 k-points) on 16 vCPUs (AMD EPYC).", "HSE06+SOC single point with band energies, 4 runs (6 atoms, 80 k-points): from 1.9 min (bands at 5 k-points) to 5.0 min (bands at 2 k-points) on 16 vCPUs, summing to 13 min.", "Together these used 4.0 vCPU-hours."]}}